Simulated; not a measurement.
{"formula": "PrCuSn", "space_group": "P6_3/mmc", "property": "optical response and colour of a metal", "method": {"name": "r²SCAN", "program": "our DFT code", "known_error": "In our tests on 21 metals, its reflectance near 633 nm missed the measured one by 4 percentage points in the median, but by 19 to 28 in copper, TiN and AuAl₂, and in an earlier test by 38 in VN."}, "notes": ["The spectrum is that of independent particles, without local fields or spin–orbit coupling. The free electrons' damping isn't calculated, but taken as 0.1 eV. The transitions between bands are smeared by 0.1 eV, and their lifetimes, which would smooth peaks and dips, are left out.", "A reflectance is a flat surface's at normal incidence, and the colour is that of its mirror reflection in daylight. They and ε are means over polarisations. The film is free-standing and has that mean ε, and the sunlight is AM1.5G. The sphere is far smaller than the wavelength, and a value for a range is a mean over photon energy. The dip is the lowest clear local minimum from 390 to 750 nm, and its place is only rough.", "r²SCAN puts the filled d bands of Cu too high, so any transitions from them begin too low, in a true metal by some tenths of an eV. The 4f electrons of Pr are held in the core, so every transition from or to them is missing.", "The lowest plasmon is taken as the first energy at which ε₁ rises through zero with an ε₂ under 2, or under 5 if that zero is sharp. The strongest peak of energy loss can lie far higher. Over 8 eV ε₁ often grazes zero, so the plasmon can be many eV wide, and another zero could have counted. Its energy hasn't been tested against measurement.", "The remaining notes are on the crystal's structure and ground state.", "Pr is calculated as trivalent, with its 4f electrons held in the core, so their moment and levels are left out. Its PAW file is pslibrary's, regenerated with an added f projector that was set by agreement with VASP.", "The ground state's values with spin–orbit coupling are our DFT code's without it, plus the changes that VASP finds in r²SCAN, since our DFT code can't add it with our PAW files that hold 4f electrons in the core."], "structure": {"cell": {"a": 4.532, "c": 8.159}, "sites": [["Pr", "2a", 0, 0, 0], ["Cu", "2c", "1/3", "2/3", 0.25], ["Sn", "2d", "1/3", "2/3", 0.75]], "relaxed_in": "r²SCAN", "starting_structure": "a calculated one from the Materials Project"}, "values": {"unscreened_plasma_energy_of_free_electrons_eV": 2.65, "least_unscreened_plasma_energy_over_polarisations_eV": 1.77, "polarisation_of_plasmon_and_onset": "across c", "lowest_plasmon_eV": 12.94, "interband_onset_eV": null, "reflectance_percent": {"450 nm": 35, "550 nm": 37, "633 nm": 45, "650 nm": 47}, "permittivity_at_633_nm": {"ε1": -0.52, "ε2": 11}, "dip_in_reflectance": {"wavelength_nm": 480, "reflectance_percent": 33}, "interband_ε2": {"0.5 eV": 9.8, "0.75 eV": 17, "1 eV": 51, "1.25 eV": 28, "1.5 eV": 26, "2 eV": 11, "3 eV": 11, "5 eV": 9.7}, "plasmonic_quality_−ε1/ε2_at_633_nm": 0.05, "colour_CIELAB": {"L*": 68, "a*": 6, "b*": 5, "C*": 8}, "sunlight_absorbed_by_an_opaque_piece_percent": 50, "daylight_through_a_10_nm_film_percent": 42, "width_of_hyperbolic_range_eV": 0.06, "absorption_of_a_small_sphere_in_water_um2_per_um3": {"400 to 700 nm": 17, "700 to 1350 nm": 5.5}, "mean_interband_ε2_from_800_to_2500_nm": 28}, "ground_state": {"method": "r²SCAN", "program": "our DFT code", "energy_above_hull_meV_per_atom": 0, "magnetic_order_without_4f_moments": "none"}, "notes_on_the_results": {"notes": ["The free electrons' plasma energy is 2.65 eV (3.0 across c and 1.8 along c). The plasmon is given for light polarised across c, where the crystal conducts best. That polarisation's ε₁ first rises through zero at 0.55 eV, but with an ε₂ of 13 that is too damped to count as a plasmon. The lowest zero that is sharp, or has little loss, is the plasmon at 12.94 eV.", "Up to 8 eV, the mean ε₂ of the transitions between bands has local peaks of 51 at 1.0 eV and 13 at 3.3 eV. For light polarised across c, the ε₂ of the transitions between bands is already over 1 at 0.3 eV, the lowest energy that is looked at, so no onset is given. A clear window, in which it stays under 1 just above the plasmon, is looked for only where the plasmon lies under 5 eV.", "At 633 nm, depending on the polarisation, it reflects 43% across c and 48% along c, a contrast of 5 points.", "Between 0.5 and 5 eV, a small sphere of it in water absorbs with its most prominent peak at 2.24 eV, where its cross-section for each volume is 19 μm² per μm³ and ε is 0.11 + 9.8i for the polarisation that absorbs most. By 5 eV that cross-section has risen further, to 57. The sphere's plasmon needs ε₁ near −3.5 and a small ε₂.", "From 0.39 eV to 0.45 eV the crystal is hyperbolic: ε₁ is negative for one polarisation and positive for another, and in both larger in size than ε₂. The loss matters least at 0.42 eV, where ε is −27 + 22i across c and 22 + 19i along c. Its lower end is set by the positive ε₁, and just beyond it ε is 19 + 20i along c. Its upper end is set by the negative ε₁, and just beyond it ε is −17 + 17i across c."]}, "run_times": {"this_property": ["Our DFT code, r²SCAN single point with independent-particle optics (6 atoms, 600 k-points, 51 empty bands): 12 min on 4 vCPUs (AMD EPYC)."]}}